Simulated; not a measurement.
{"formula": "Sc11Ni4Cu9", "space_group": "Cmmm", "property": "plasma frequency and Fermi velocity", "method": {"name": "r²SCAN", "program": "The DFT code and BoltzTraP2 26.3.1", "known_error": "In our tests on 28 metals, its plasma frequencies missed the measured ones by 13% in the median and were mostly too high, most of all in the magnets Fe and FeSn, at 1.7 and 2.6 times the measured."}, "notes": ["BoltzTraP2 interpolated the bands from 4469 irreducible k-points. The sums over the Fermi surface are at 300 K, without spin–orbit coupling. The plasma frequency is Drude's, unscreened. All electrons are taken to have one mean free path λ, which isn't calculated. Correlations that make electrons heavier are left out."], "structure": {"cell": {"a": 12.737, "b": 18.939, "c": 3.234}, "sites": [["Sc", "2a", 0, 0, 0], ["Sc", "4g", 0.2752, 0, 0], ["Sc", "4i", 0, 0.1711, 0], ["Sc", "4i", 0, 0.3658, 0], ["Sc", "8p", 0.2435, 0.1698, 0], ["Ni", "8q", 0.1487, 0.4071, 0.5], ["Cu", "2c", 0.5, 0, 0.5], ["Cu", "8q", 0.1067, 0.266, 0.5], ["Cu", "8q", 0.1325, 0.0771, 0.5]], "relaxed_in": "r²SCAN", "starting_structure": "a calculated one from the Alexandria database"}, "values": {"plasma_frequency_eV": 3.62, "rms_fermi_velocity_1e5_m_per_s": 3.5, "resistivity_times_mean_free_path_1e-16_ohm_m2": 14.2, "lowest_plasma_frequency_eV": 2.78, "highest_plasma_frequency_eV": 4.58, "resistivity_times_mean_free_path_along_best_axis_1e-16_ohm_m2": 10.0, "resistivity_times_mean_free_path_along_worst_axis_1e-16_ohm_m2": 20.8}, "ground_state": {"method": "r²SCAN", "program": "dft", "energy_above_hull_meV_per_atom": 37, "magnetic_order": "none"}, "notes_on_the_results": {"notes": ["The plasma frequency is 4.58 eV along c, 3.25 along a and 2.78 along b, with a root mean square of 3.62. On their own k-mesh, these sums have 0.67 states per eV and atom at the Fermi level.", "The resistivity times λ is 10.0 × 10⁻¹⁶ Ω m² along c, 15.9 along a and 20.8 along b, with a harmonic mean of 14.2."]}, "run_times": {"this_property": ["r²SCAN single point with band energies, 24 runs (24 atoms, 108 k-points): from 36 s (bands at 42 k-points) to 3.1 min (bands at 447 k-points) on 16 vCPUs, summing to 37 min.", "BoltzTraP2, band interpolation and Boltzmann transport, 5 runs (24 atoms): from 3 s (16 bands, 42 irreducible k-points) to 20 s (17 bands, 1,682 irreducible k-points) on 4 vCPUs (AMD EPYC), summing to 34 s.", "BoltzTraP2, band interpolation and Boltzmann transport (24 atoms, 17 bands, 4,469 irreducible k-points): 72 s on 32 vCPUs (AMD EPYC).", "Together these used 11 vCPU-hours."]}}